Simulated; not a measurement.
{"material": "amorphous SiO₂/largely crystalline HfO₂ with an oxide layer of 75% Be and 25% Ta", "family": "dipole layers between amorphous silica and largely crystalline hafnia", "design": {"dopant": "Be", "codopant": "Ta", "share": 25}, "added_cations_1e14_per_cm2": {"Be": 5.44, "Ta": 1.81}, "method": "Learned potentials made this structure. NEP89 quenched the two films, and PET-MAD relaxed them, and then, with every mass set to 25 u, melted the middle of the stack at 5000 K, held it at 3200 K for 4.5 ps, cooled it to 1400 K in 9 ps and then to 100 K, and relaxed it. r²SCAN at 500 eV (PAW, Γ point, dipole correction) then relaxed it for up to 12 steps, towards 0.12 eV/Å. Atoms tagged 0 stayed where the potentials put them, and those tagged 2 moved as one body. The undoped stacks' and crystalline oxides' values were calculated beforehand in the DFT code, with the same PAW files. A threshold shift is the vacuum step of a blank, which is the same stack with a layer of HfO₂, less this stack's.", "check_against_measurements": "This method missed its check: for six elements, differences between mean shifts were 0.32 V off, where 0.25 was allowed and predicting no change gives 0.44. That supports a large change's direction, and not its size. The other quantities are unchecked. No measured shift was compared for Be.", "limits": "There is no silicon channel, gate metal or fixed charge, and the layer was put at the interface by hand. The potentials have no explicit long-range electrostatics. PET-MAD's energies favour large dipoles more than r²SCAN's do, so it probably exaggerates differences between layers. The slab's free faces can set its gap. The melt's height is fixed by an assumed volume for each oxide, which the added thickness mostly repeats.", "note": "This is one small glass. Its step scatters from glass to glass by 0.6 to 1.2 V, depending on the layer, so only the mean of many is a prediction. A state's shares are as the DFT code divides it among the atoms, and another division would give other shares.", "zero_of_the_shifts": "The blank only adds HfO₂ to HfO₂, which should shift nothing, yet its vacuum step lies 0.26 ± 0.05 V from that of the stack with no layer, for an unknown cause. So the zero of these shifts is unsure by about that much, and those from the blank were mostly more negative than the measured ones.", "threshold_shift_of_all_cells_V": {"mean": 0.172, "standard_error": 0.075, "cells": 128, "mean_from_the_stack_with_no_layer": 0.437}, "r2SCAN": {"vacuum_step_hafnia_less_silica_eV": -2.195, "slab_gap_eV": 3.034, "highest_filled_state_shares": {"Si": 0.03, "O": 0.96, "Hf": 0.0, "Be": 0.01, "Ta": 0.0}, "lowest_empty_state_shares": {"Si": 0.0, "O": 0.5, "Hf": 0.5, "Be": 0.0, "Ta": 0.0}, "threshold_shift_V": 1.034, "largest_force_left_eV_per_angstrom": 0.288, "dopants": {"Be": {"effective_coordination_number": 3.13, "oxygen_bond_angstrom": 1.574, "share_of_its_oxygens_on_Si": 0.47, "share_of_its_oxygens_on_Hf": 0.65}, "Ta": {"effective_coordination_number": 4.84, "oxygen_bond_angstrom": 1.927, "share_of_its_oxygens_on_Si": 0.27, "share_of_its_oxygens_on_Hf": 0.82}}, "Si_O_Si_bridges": 40, "oxygens_on_one_Si": 16, "O_O_bonds": 0}, "structure_from_the_learned_potentials": {"cell_angstrom": [10.5, 10.5, 29.0], "elements": "Si Si O O Si O Si O Si Si O O O O O O Si O O Si O O Si O O O O O Si O O O O Si O O Si Si O O Si O Si Si O O Si Si O O O O O O Si O O O O O O O Si O O Si O Si Si O O Si O O O O O O Hf O Hf O O O Hf O O O O O O O Hf O O Hf O O O Hf O Hf Hf Hf Hf O Hf O Hf Hf O Hf O O O O O Hf O O Hf Hf O O Hf Hf O O O O O O O O O Hf Hf O O O Hf O Hf Hf O O Be O Be Be O O Be O O Be Ta O O Be O Ta O", "tags": "0101000011100001110111100100111111100110000111000101011000111001111011102221111221112111112212221111212212212112212121122121211112111222112111121111111111111111111", "positions_angstrom": [[4.026, 0.804, 6.407], [4.009, 1.727, 13.737], [7.85, 9.579, 5.561], [4.814, 6.55, 11.756], [6.425, 9.243, 6.319], [7.815, 1.216, 8.775], [9.622, 6.257, 6.236], [5.628, 2.714, 9.054], [5.865, 10.389, 11.957], [9.232, 1.161, 12.728], [1.033, 6.643, 12.31], [0.784, 2.546, 5.716], [5.471, 4.987, 5.767], [0.204, 5.222, 5.536], [9.85, 6.064, 7.855], [5.228, 7.587, 9.382], [6.87, 2.044, 9.806], [1.594, 0.017, 10.098], [6.724, 6.075, 7.828], [4.452, 7.819, 10.783], [10.158, 4.471, 9.859], [3.228, 9.076, 14.239], [6.252, 5.782, 11.797], [9.876, 7.841, 5.889], [8.093, 5.905, 5.727], [1.46, 1.202, 17.624], [2.8, 4.302, 5.655], [1.184, 4.244, 7.729], [6.816, 7.18, 9.183], [6.47, 0.8, 10.778], [1.442, 6.288, 9.538], [2.781, 2.194, 9.122], [2.854, 7.924, 10.794], [4.033, 3.298, 9.16], [7.096, 6.126, 10.452], [3.598, 0.368, 7.94], [8.024, 10.09, 8.684], [1.386, 7.249, 10.829], [2.413, 9.869, 18.922], [4.524, 2.376, 6.251], [1.084, 0.961, 6.019], [5.212, 10.276, 5.935], [9.383, 9.387, 6.131], [8.111, 9.32, 13.988], [2.493, 1.057, 13.968], [1.215, 9.758, 12.629], [1.238, 4.073, 6.117], [2.177, 0.593, 8.729], [4.113, 4.438, 7.908], [6.93, 6.36, 13.172], [6.049, 7.687, 5.92], [3.908, 4.027, 10.572], [2.629, 0.649, 5.539], [7.858, 8.5, 9.619], [1.919, 10.017, 14.038], [6.734, 9.429, 7.921], [9.28, 9.691, 7.736], [1.032, 0.646, 7.607], [7.785, 3.174, 10.505], [8.731, 4.662, 12.184], [0.256, 8.408, 10.622], [10.432, 10.447, 5.438], [4.257, 4.004, 6.351], [7.937, 2.081, 12.806], [5.28, 4.454, 15.295], [0.512, 9.905, 11.168], [9.63, 0.26, 11.347], [0.467, 5.274, 8.749], [3.489, 7.793, 15.176], [7.412, 9.273, 15.472], [2.41, 6.608, 14.819], [6.55, 6.152, 6.234], [5.548, 9.847, 22.75], [8.014, 8.427, 21.408], [2.998, 9.97, 22.863], [9.123, 0.096, 13.971], [4.789, 1.778, 15.124], [0.358, 1.217, 20.907], [4.269, 3.103, 16.478], [0.021, 9.998, 22.906], [9.85, 1.424, 22.554], [9.194, 0.098, 17.249], [0.34, 8.253, 20.904], [6.927, 0.018, 19.226], [9.616, 4.761, 22.421], [5.107, 6.678, 18.541], [4.109, 1.481, 17.955], [6.892, 6.424, 16.673], [0.086, 2.017, 12.919], [0.094, 4.771, 20.665], [3.109, 6.628, 22.791], [8.038, 4.576, 21.237], [5.939, 1.834, 18.896], [0.613, 3.087, 22.7], [8.482, 6.453, 22.881], [6.769, 10.032, 21.18], [2.328, 3.324, 19.184], [8.921, 7.963, 13.629], [5.346, 5.153, 20.729], [9.421, 6.021, 13.493], [5.577, 1.371, 20.945], [1.215, 3.265, 17.551], [4.253, 8.31, 22.302], [1.942, 3.083, 21.174], [3.891, 8.342, 18.79], [2.765, 8.337, 20.888], [1.654, 10.033, 21.257], [7.701, 8.177, 18.077], [4.304, 1.124, 22.554], [8.83, 2.129, 16.906], [8.218, 4.075, 17.313], [9.675, 8.102, 22.458], [0.422, 6.513, 22.762], [5.27, 8.53, 20.508], [2.843, 4.875, 20.947], [0.391, 7.993, 17.675], [5.83, 1.814, 23.562], [1.484, 6.53, 16.903], [6.907, 1.416, 17.109], [8.7, 3.033, 23.262], [6.979, 6.402, 21.364], [8.799, 4.2, 19.323], [8.088, 0.943, 21.832], [5.208, 3.729, 18.216], [4.372, 5.011, 22.456], [3.921, 5.08, 19.024], [7.751, 5.982, 19.191], [9.936, 2.634, 18.486], [3.506, 3.165, 13.137], [3.529, 3.088, 22.625], [7.442, 2.826, 19.747], [4.985, 7.292, 14.931], [0.747, 4.798, 13.823], [5.601, 6.84, 22.738], [2.783, 1.219, 21.033], [1.736, 6.537, 21.193], [1.198, 2.934, 14.187], [10.351, 6.5, 15.548], [6.061, 4.366, 23.242], [10.334, 2.717, 15.73], [8.905, 5.935, 16.785], [2.906, 4.882, 17.21], [0.562, 9.91, 17.254], [6.89, 2.88, 22.323], [0.117, 5.125, 17.768], [6.956, 9.683, 12.901], [6.711, 6.83, 18.244], [3.07, 7.982, 16.759], [1.65, 6.038, 13.584], [7.57, 3.417, 12.128], [1.011, 9.844, 15.352], [4.96, 9.218, 11.368], [2.787, 0.785, 18.309], [5.99, 4.194, 12.172], [2.489, 6.668, 19.062], [4.402, 3.781, 11.947], [7.065, 9.712, 17.328], [4.834, 0.887, 12.685], [2.378, 2.944, 15.86], [8.974, 4.223, 10.669], [8.241, 5.246, 14.961], [6.287, 5.917, 14.974], [5.255, 9.31, 17.576]]}, "structure_after_r2SCAN": {"cell_angstrom": [10.5, 10.5, 29.0], "elements": "Si Si O O Si O Si O Si Si O O O O O O Si O O Si O O Si O O O O O Si O O O O Si O O Si Si O O Si O Si Si O O Si Si O O O O O O Si O O O O O O O Si O O Si O Si Si O O Si O O O O O O Hf O Hf O O O Hf O O O O O O O Hf O O Hf O O O Hf O Hf Hf Hf Hf O Hf O Hf Hf O Hf O O O O O Hf O O Hf Hf O O Hf Hf O O O O O O O O O Hf Hf O O O Hf O Hf Hf O O Be O Be Be O O Be O O Be Ta O O Be O Ta O", "tags": "0101000011100001110111100100111111100110000111000101011000111001111011102221111221112111112212221111212212212112212121122121211112111222112111121111111111111111111", "positions_angstrom": [[4.026, 0.804, 6.407], [4.177, 1.833, 13.771], [7.85, 9.579, 5.561], [4.98, 6.599, 11.827], [6.425, 9.243, 6.319], [7.815, 1.216, 8.775], [9.622, 6.257, 6.236], [5.628, 2.714, 9.054], [5.95, 10.424, 11.991], [9.446, 1.298, 12.738], [1.127, 6.652, 12.353], [0.784, 2.546, 5.716], [5.471, 4.987, 5.767], [0.204, 5.222, 5.536], [9.85, 6.064, 7.855], [5.285, 7.608, 9.422], [6.878, 2.054, 9.794], [1.719, -0.03, 10.106], [6.724, 6.075, 7.828], [4.552, 7.837, 10.841], [10.215, 4.42, 9.846], [3.509, 9.197, 14.254], [6.399, 5.809, 11.794], [9.876, 7.841, 5.889], [8.093, 5.905, 5.727], [1.951, 1.327, 17.66], [2.8, 4.302, 5.655], [1.184, 4.244, 7.729], [6.86, 7.201, 9.168], [6.524, 0.824, 10.797], [1.413, 6.317, 9.558], [2.781, 2.207, 9.122], [2.951, 7.872, 10.837], [4.034, 3.305, 9.162], [7.194, 6.146, 10.422], [3.598, 0.368, 7.94], [8.024, 10.09, 8.684], [1.462, 7.263, 10.853], [3.092, 10.105, 19.096], [4.524, 2.376, 6.251], [1.084, 0.961, 6.019], [5.212, 10.276, 5.935], [9.383, 9.387, 6.131], [8.321, 9.433, 13.923], [2.672, 1.169, 14.053], [1.45, 9.834, 12.655], [1.238, 4.073, 6.117], [2.177, 0.593, 8.729], [4.113, 4.438, 7.908], [7.21, 6.353, 13.118], [6.049, 7.687, 5.92], [3.945, 4.044, 10.578], [2.629, 0.649, 5.539], [7.89, 8.531, 9.624], [2.172, 10.104, 14.052], [6.734, 9.429, 7.921], [9.28, 9.691, 7.736], [1.032, 0.646, 7.607], [7.808, 3.182, 10.478], [8.834, 4.66, 12.118], [0.341, 8.443, 10.738], [10.432, 10.447, 5.438], [4.257, 4.004, 6.351], [8.11, 2.153, 12.8], [5.712, 4.523, 15.271], [0.669, 9.947, 11.231], [9.85, 0.388, 11.38], [0.467, 5.274, 8.749], [3.826, 7.891, 15.154], [7.714, 9.414, 15.451], [2.714, 6.731, 14.834], [6.55, 6.152, 6.234], [6.14, 9.98, 22.776], [8.605, 8.56, 21.434], [3.59, 10.103, 22.89], [9.346, 0.188, 13.93], [5.015, 1.901, 15.121], [0.945, 1.361, 20.937], [4.636, 3.259, 16.486], [0.613, 10.131, 22.933], [10.441, 1.557, 22.58], [9.573, 0.265, 17.314], [0.93, 8.38, 20.946], [7.494, 0.108, 19.234], [10.208, 4.894, 22.447], [5.593, 6.825, 18.668], [4.593, 1.64, 17.941], [7.148, 6.438, 16.752], [0.267, 2.198, 12.99], [0.68, 4.936, 20.701], [3.701, 6.761, 22.817], [8.63, 4.709, 21.263], [6.428, 1.939, 18.887], [1.205, 3.22, 22.726], [9.074, 6.586, 22.908], [7.361, 10.165, 21.207], [2.804, 3.44, 19.201], [9.107, 8.075, 13.535], [5.94, 5.236, 20.768], [9.539, 6.115, 13.266], [6.169, 1.504, 20.971], [1.646, 3.432, 17.597], [4.844, 8.443, 22.328], [2.534, 3.216, 21.201], [4.383, 8.506, 18.832], [3.357, 8.47, 20.914], [2.246, 10.166, 21.283], [8.403, 8.165, 17.789], [4.896, 1.257, 22.58], [9.189, 2.366, 17.047], [8.724, 4.327, 17.337], [10.267, 8.236, 22.485], [1.014, 6.646, 22.789], [5.85, 8.69, 20.549], [3.435, 5.008, 20.973], [1.08, 8.347, 17.961], [6.422, 1.947, 23.588], [1.902, 6.771, 17.079], [7.318, 1.5, 17.087], [9.292, 3.166, 23.289], [7.57, 6.535, 21.39], [9.365, 4.435, 19.319], [8.68, 1.076, 21.859], [5.676, 3.848, 18.215], [4.964, 5.144, 22.482], [4.446, 5.207, 19.044], [8.213, 6.211, 19.28], [10.43, 2.812, 18.56], [3.653, 3.266, 13.165], [4.121, 3.221, 22.651], [7.994, 2.986, 19.55], [5.323, 7.392, 14.869], [0.823, 4.977, 14.017], [6.193, 6.973, 22.764], [3.374, 1.352, 21.059], [2.328, 6.67, 21.219], [1.426, 3.107, 14.224], [10.784, 6.966, 15.859], [6.653, 4.499, 23.268], [10.691, 2.768, 15.828], [9.278, 6.306, 16.864], [3.374, 5.033, 17.267], [0.944, 10.137, 17.252], [7.482, 3.014, 22.349], [0.532, 5.344, 17.886], [7.09, 9.764, 12.917], [7.131, 6.914, 18.268], [3.568, 8.102, 16.77], [1.752, 6.192, 13.733], [7.65, 3.437, 12.1], [1.261, 9.898, 15.355], [5.028, 9.242, 11.44], [3.293, 0.953, 18.351], [6.097, 4.231, 12.158], [3.001, 6.796, 19.124], [4.506, 3.863, 11.936], [7.619, 9.813, 17.325], [4.936, 0.944, 12.713], [2.709, 3.183, 15.853], [9.013, 4.179, 10.614], [8.659, 5.626, 14.997], [6.644, 6.042, 15.004], [5.83, 9.379, 17.673]]}, "run_times": ["melt and quench of 2 cells with the learned potential PET-MAD, 64 runs (163 atoms): 3,108 to 7,064 s each on 4 vCPUs (AMD EPYC).", "r²SCAN relaxation, 128 runs (163 atoms): 104 to 1,560 s each on 16 vCPUs (AMD EPYC, Intel Xeon).", "HSE06 single point, 4 runs (163 atoms): 369 to 661 s each on 16 vCPUs (AMD EPYC, Intel Xeon)."]}